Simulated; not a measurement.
{"formula": "Ca2ScTaN4", "space_group": "P2/m", "property": "band gap", "method": {"name": "HSE06, without phonons or spin–orbit coupling, but for the values that name the coupling", "program": "dft"}, "notes": ["The change that spin–orbit coupling makes to the gap is from HSE06 made self-consistent with it."], "values": {"band_gap_eV": 0.83, "gap_type": "direct", "valence_top_at": "Γ", "conduction_bottom_at": "Γ", "least_direct_gap_eV": 0.83, "band_gap_with_spin_orbit_eV": 0.83, "least_direct_gap_with_spin_orbit_eV": 0.83}, "structure": {"cell": {"a": 5.597, "b": 3.223, "c": 5.823, "beta": 108.54}, "sites": [["Ca", "1a", 0, 0, 0], ["Ca", "1e", 0.5, 0.5, 0], ["Sc", "1f", 0, 0.5, 0.5], ["Ta", "1g", 0.5, 0, 0.5], ["N", "2m", 0.2542, 0, 0.7099], ["N", "2n", 0.2752, 0.5, 0.2894]], "relaxed_in": "r²SCAN", "starting_structure": "a calculated one from the Alexandria database"}, "ground_state": {"method": "r²SCAN", "program": "dft", "energy_above_hull_meV_per_atom": 24, "band_gap_eV": 0.27, "band_gap_with_spin_orbit_eV": 0.27, "magnetic_order": "none"}, "notes_on_the_results": {"notes": ["The coupling changes the ground state's gap, and its direct gaps on average, by so little that the bands are taken not to be inverted by it."], "on_the_method": {"known_error": "In our tests on 27 semiconductors to which it gave under 1 eV, HSE06 missed the measured gap by 0.2 eV on average."}}, "run_times": {"this_property": ["HSE06 single point with band energies, 2 runs (8 atoms, 150 k-points): 18 s (bands at 3 k-points) and 23 s (bands at 5 k-points) on 16 vCPUs (AMD EPYC).", "HSE06 single point (8 atoms, 150 k-points): 39 s on 16 vCPUs (AMD EPYC).", "HSE06+SOC single point (8 atoms, 150 k-points): 75 s on 16 vCPUs (AMD EPYC).", "HSE06+SOC single point with band energies (8 atoms, 150 k-points, bands at 5 k-points): 2.0 min on 16 vCPUs (AMD EPYC).", "Together these used 73 vCPU-minutes."]}}